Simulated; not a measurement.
{"formula": "RbLuS2", "space_group": "R-3m", "property": "relaxed structure and formation energy", "method": {"name": "r²SCAN+rVV10", "program": "dft", "known_error": "On compounds with a large volume per atom in our tests, it missed measured formation enthalpies by 0.06 eV per atom and volumes by 1.7% on average. Its competing phases and elements may have used one too. Put on one zero, their energies agreed within 0.13 meV per atom in nine of ten, but about one magnetic run in fifty ended in another state."}, "notes": ["A learned potential took the relaxation's first steps, and DFT finished it. No distortion of lower symmetry was looked for, except any that an order of spins or orbitals brings, so the crystal may be unstable against one.", "The hull is built from a list of measured and predicted phases of these elements, in the same method. Most of those were relaxed by a learned potential and then loosely by DFT, which in a few left the potential's cell as it was.", "The formation energy is relative to bcc Rb, hcp Lu (ferromagnetic in r²SCAN+rVV10, unlike the real metal; the moments lower that metal by about 25 meV per Lu atom) and orthorhombic S₈.", "The gap in r²SCAN+rVV10 is typically 20 to 30% too narrow, by our tests."], "structure": {"cell": {"a": 3.951, "c": 22.792}, "sites": [["Rb", "3a", 0, 0, 0], ["Lu", "3b", 0, 0, 0.5], ["S", "6c", 0, 0, 0.2302]], "relaxed_in": "r²SCAN+rVV10", "before_relaxation": {"source": "a measured one from the Crystallography Open Database", "space_group": "R-3m", "cell": {"a": 3.991, "c": 22.838}, "sites": [["Rb", "3a", 0, 0, 0], ["Lu", "3b", 0, 0, 0.5], ["S", "6c", 0, 0, 0.2303]]}}, "values": {"formation_energy_eV_per_atom": -2.129, "energy_above_hull_meV_per_atom": 0, "cohesive_energy_eV_per_atom": 5.02, "band_gap_eV": 2.57, "gap_is_direct": false, "least_direct_gap_eV": 3.43, "density_g_per_cm3": 5.25, "volume_Å3_per_atom": 25.68, "magnetic_order": "none", "dimensions_of_bonding": 3, "is_polar": false, "nearest_neighbours_Å": {"Lu–S": 2.7, "Rb–S": 3.28}, "neighbours": {"Rb": "6 S at 3.28 Å", "Lu": "6 S at 2.70 Å [LuS₆ octahedron, angles 86 to 94°]", "S": "3 Lu at 2.70 Å and 3 Rb at 3.28 Å"}, "shortest_distances_of_other_pairs_Å": {"Rb–Rb": 3.95, "Lu–Lu": 3.95}, "lowest_mixture_of_other_formulas": [{"formula": "Lu2S3", "space_group": "Fddd", "share_of_atoms": 0.625, "formation_energy_eV_per_atom": -2.335, "structure_is_by_analogy": true}, {"formula": "Rb2S", "space_group": "Fm-3m", "share_of_atoms": 0.375, "formation_energy_eV_per_atom": -1.227, "structure_is_from": "the Materials Project"}], "energy_above_that_mixture_meV_per_atom": -209}, "measured": ["Measured at 293 K: a = 3.991 Å and c = 22.838 Å (European Journal of Solid State and Inorganic Chemistry 33, 213, 1996; COD 4030790). The relaxed volume is 2.2% smaller. In the measured cell, the relaxed fractional coordinates put every atom within 0.01 Å of its measured place.", "The measured optical gap is 4 eV, at room temperature, from photoluminescence excitation spectra, on an Eu-doped single crystal, taken here to be of the form with space group R-3m (Jarý et al., Materials, 2015).", "Measured on RbLuS2 (R-3m): band gap 4.0 eV (doped, band edge in photoluminescence excitation).", "Measured on RbLuS2 (R-3m): optical gap 4.0 eV (at room temperature, from photoluminescence excitation spectra, on an Eu-doped single crystal).", "Measured: volume 26.25 Å³/atom (293 K, diffraction)."], "notes_on_the_results": {"notes": ["Through its 6 S, Lu shares edges with 6 Lu. That count leaves out Rb.", "Another structure of this formula, one built by analogy with a form of CsLuS₂, in space group P6_3/mmc, is level with the crystal, and has nearly the same volume.", "The relaxed crystal is itself among the listed phases, one from the Materials Project, and the Materials Project or the COD lists a sample in its space group.", "No moments survive from a start with parallel spins.", "The band gap is indirect, from Γ to the zone-boundary point k = (0, 0.5, 1). The least direct gap lies at a point near k = (0, 0.37, 1.46). Here k is in the reciprocal axes of the conventional cell."]}, "run_times": {"relaxation_and_ground_state": ["r²SCAN+rVV10 single point, 2 runs (4 atoms): 7 s (100 k-points, spin-polarised) and 7 s (400 k-points) on 4 vCPUs (AMD EPYC).", "r²SCAN+rVV10 relaxation (4 atoms, 100 k-points, 4 steps): 6 s on 4 vCPUs (AMD EPYC).", "r²SCAN+rVV10 single point with band energies, 2 runs (4 atoms, 100 k-points): 6 s (bands at 38 k-points) and 7 s (bands at 80 k-points) on 4 vCPUs (AMD EPYC).", "Together these used 2.2 vCPU-minutes."]}}